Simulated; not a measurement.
{"formula": "ScAuZn2", "space_group": "F-43m", "property": "relaxed structure and formation energy", "method": {"name": "r²SCAN", "program": "our DFT code", "known_error": "On alloys and other crystals with few anions or none in our tests, it missed measured formation enthalpies by 0.05 eV per atom and volumes by 1.5% on average. Its competing phases and elements may have used any of our builds. Put on one zero, their energies agreed within 0.13 meV per atom in nine of ten, but about one magnetic run in fifty ended in another state."}, "notes": ["A learned potential took the relaxation's first steps, and DFT finished it. No distortion of lower symmetry was looked for, except any that an order of spins or orbitals brings, so the crystal may be unstable against one.", "The values with spin–orbit coupling rest on a further run, with no atom moved. All the others leave it out. In our tests on six compounds, our DFT code and VASP differed by 0.01 eV per atom on average in the coupling's effect on the formation energy.", "The hull is built from a list of measured and predicted phases of these elements, in the same method. Most of those were relaxed by a learned potential and then loosely by DFT, which in a few left the potential's cell as it was.", "In our tests the cohesive energies of 22 transition metals missed by 0.4 eV per atom on average, and a compound carries its elements' errors in proportion.", "The states at the Fermi level are averaged over about 0.1 eV.", "A label such as Zn1 counts that element's sites, in the structure's order.", "The formation energy is relative to hcp Sc (ferromagnetic in r²SCAN, unlike the real metal; the moments lower that metal by about 40 meV per Sc atom), fcc Au and hcp Zn."], "values": {"formation_energy_eV_per_atom": -0.492, "energy_above_hull_meV_per_atom": 34, "cohesive_energy_eV_per_atom": 3.09, "band_gap_eV": 0.0, "states_at_fermi_level_per_eV_per_atom": 0.39, "unenhanced_sommerfeld_coefficient_mJ_per_K2_per_mol_of_atoms": 0.92, "density_g_per_cm3": 9.35, "volume_Å3_per_atom": 16.54, "magnetic_order": "none", "formation_energy_with_spin_orbit_eV_per_atom": -0.508, "band_gap_with_spin_orbit_eV": 0.0, "states_at_fermi_level_with_spin_orbit_per_eV_per_atom": 0.43, "dimensions_of_bonding": 3, "is_polar": false, "nearest_neighbours_Å": {"Au–Zn": 2.78, "Sc–Au": 2.78, "Sc–Zn": 2.78}, "neighbours": {"Sc": "4 Au at 2.78 Å and 10 Zn (4 at 2.78 and 6 at 3.21 Å)", "Au": "4 Sc at 2.78 Å and 10 Zn (4 at 2.78 and 6 at 3.21 Å)", "Zn1": "4 Au at 2.78 Å, 4 Zn at 2.78 Å and 6 Sc at 3.21 Å", "Zn2": "4 Sc at 2.78 Å, 4 Zn at 2.78 Å and 6 Au at 3.21 Å"}, "lowest_mixture_of_other_formulas": [{"formula": "ScAuZn", "space_group": "P-62m", "share_of_atoms": 0.519, "formation_energy_eV_per_atom": -0.669, "structure_is_from": "OQMD"}, {"formula": "Sc2Zn17", "space_group": "R-3m", "share_of_atoms": 0.365, "formation_energy_eV_per_atom": -0.212, "structure_is_by_analogy": true}, {"formula": "ScAu2", "space_group": "I4/mmm", "share_of_atoms": 0.115, "formation_energy_eV_per_atom": -0.874, "structure_is_from": "the Materials Project"}], "energy_above_that_mixture_meV_per_atom": 34}, "structure": {"cell": {"a": 6.42}, "sites": [["Sc", "4a", 0, 0, 0], ["Au", "4c", 0.25, 0.25, 0.25], ["Zn", "4b", 0.5, 0.5, 0.5], ["Zn", "4d", 0.75, 0.75, 0.75]], "relaxed_in": "r²SCAN", "before_relaxation": {"source": "a calculated one from the Open Quantum Materials Database", "space_group": "F-43m", "cell": {"a": 6.472}, "sites": [["Sc", "4a", 0, 0, 0], ["Au", "4c", 0.25, 0.25, 0.25], ["Zn", "4b", 0.5, 0.5, 0.5], ["Zn", "4d", 0.75, 0.75, 0.75]]}}, "notes_on_the_results": {"notes": ["Another structure of this formula, one from the Materials Project in space group Fm-3m, lies 8 meV per atom above the crystal.", "No lower state came from starting with parallel or opposed spins."]}, "run_times": {"relaxation_and_ground_state": ["The learned potential PET-MAD, first guess at the structure, which DFT may not use (4 atoms): 12 s on 4 vCPUs (AMD EPYC).", "Our DFT code, r²SCAN single point, 7 runs: from 4 s (4 atoms, 8×8×8 k-mesh, light settings) to 19 s (8 atoms, 256 k-points, spin-polarised, light settings) on 4 vCPUs (AMD EPYC), summing to 69 s.", "Our DFT code, r²SCAN relaxation, 2 runs (4 atoms): 9 s (8×8×8 k-mesh, 5 steps) and 14 s (15×15×15 k-mesh, 4 steps) on 4 vCPUs (AMD EPYC).", "Our DFT code, r²SCAN single point with band energies (4 atoms, 9×9×9 k-mesh, bands at 132 k-points): 9 s on 4 vCPUs (AMD EPYC).", "Our DFT code, r²SCAN single point with density of states (4 atoms, 13×13×13 k-mesh): 13 s on 4 vCPUs (AMD EPYC).", "Our DFT code, r²SCAN+SOC single point with density of states (4 atoms, 13×13×13 k-mesh): 11 s on 16 vCPUs (AMD EPYC).", "Together these used 11 vCPU-minutes."]}}